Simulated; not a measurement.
{"formula": "GaSb", "space_group": "F-43m", "property": "the optical frequencies, with the atoms that move in each", "method": {"name": "lattice dynamics at Γ, starting from the crystal as relaxed in PBE0", "program": "our DFT code", "run_in": "PBE0", "as_run": ["Our DFT code calculated the vibrations at Γ by perturbation theory in PBE0, for the relaxed crystal."], "in_general": "The harmonic frequencies at the zone centre of the primitive cell are calculated in the ground state's own method and magnetic order, for a metal or an insulator. They leave out the longitudinal shift, anharmonicity and the rest of the zone, so they can't show that a crystal is stable. Against 15 or more crystals' measurements, r²SCAN's and HSE06's highest frequency was typically 2 or 3% off, more if soft. Our DFT code gives the force constants, or VASP the forces on displaced atoms, from which our own scripts take them. The scripts impose the crystal's symmetry and the acoustic sum rule, and find the modes."}, "notes": ["Our DFT code calculated the vibrations at Γ by perturbation theory in PBE0, for the relaxed crystal."], "structure": {"cell": {"a": 6.131}, "sites": [["Ga", "4a", 0, 0, 0], ["Sb", "4c", 0.25, 0.25, 0.25]], "relaxed_in": "PBE0", "starting_structure": "a calculated one from the Materials Project"}, "values": {"lowest_optical_vibration_at_Γ_in_cm⁻¹": 228, "highest_vibration_at_Γ_without_the_longitudinal_shift_in_cm⁻¹": 228}, "notes_on_the_results": {"notes": ["Optical vibrations at Γ in cm⁻¹: 228 (×3). Its kinetic energy is 64% Ga and 36% Sb. In a polar crystal these are the transverse frequencies.", "Each element's frequency in cm⁻¹, if one of its atoms moved in every primitive cell, all in step, with the other atoms held, as a root mean square over sites and directions: Ga 182 and Sb 137. The root mean square of all the frequencies at Γ, with the three acoustic ones as zero, is 161 cm⁻¹."]}, "run_times": {"this_calculation": ["Our DFT code, PBE0 DFPT Γ-point phonons with their ground state (2 atoms, 9×9×9 k-mesh): 80 s on 32 vCPUs (AMD EPYC)."]}}